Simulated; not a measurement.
{"formula": "Ba2FePdO6", "space_group": "Fm-3m", "property": "Bader charges", "method": {"name": "r²SCAN+U (U = 2.5 eV on Fe), with Bader's analysis of the density", "program": "our DFT code", "known_error": "In our tests on over 100 crystals, our DFT code's and VASP's mean charges of an element differed by 0.01 e in the median, and by about 0.3 e at most, in perchlorates, where our DFT code's match a calculation with all the electrons."}, "notes": ["A Bader charge is not an oxidation state: in a salt it's usually smaller, and in an alloy it also counts how the atoms share the space.", "Our own script averages the atoms' charges, and gives any maximum of the density on a bond between two like atoms of a non-metal or metalloid to those atoms.", "Electrons between the atoms, as in an electride, count as an atom's unless the density has a maximum there.", "The remaining notes are on the crystal's structure and ground state.", "r²SCAN+U can choose the wrong magnetic order, or give one to a crystal that really has none."], "caution": "The crystal's structure or ground state is in some doubt; see the notes after the results.", "structure": {"cell": {"a": 8.03}, "sites": [["Ba", "8c", 0.25, 0.25, 0.25], ["Fe", "4a", 0, 0, 0], ["Pd", "4b", 0.5, 0.5, 0.5], ["O", "24e", 0.2492, 0, 0]], "relaxed_in": "r²SCAN+U (U = 2.5 eV on Fe)", "starting_structure": "a calculated one from the Alexandria database"}, "values": {"mean_charges_e": {"Ba": 1.59, "Fe": 1.92, "Pd": 1.53, "O": -1.11}, "mean_basin_volumes_Å3": {"Ba": 20.5, "Fe": 7.3, "Pd": 10.6, "O": 11.8}}, "ground_state": {"method": "r²SCAN+U", "program": "our DFT code", "energy_above_hull_meV_per_atom": 78, "magnetic_order": "antiferromagnetic"}, "notes_on_the_results": {"notes": ["The remaining notes are on the crystal's structure and ground state.", "The Pd ions lie on a symmetry axis and, by a rough count from the net moment, may have their d level partly filled. Uniform strains that split it led to no clearly lower state, but no run started from a Jahn–Teller distortion that alternates from ion to ion. So r²SCAN+U could have missed a gap that needs such a distortion, or an order of the orbitals or charges.", "The crystal comes out as a metal with its U, which suits insulators: a U favours moments, and an order of charges or orbitals that would open a gap can be missed."]}, "run_times": {"this_property": ["Our DFT code, r²SCAN+U single point with Bader charges (20 atoms, 432 k-points, spin-polarised): 2.5 min on 16 vCPUs (AMD EPYC)."]}}